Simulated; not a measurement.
{"formula": "BaSnNb2O8", "space_group": "C2/m", "property": "band gap", "method": {"name": "HSE06, without phonons or spin–orbit coupling, but for the values that name the coupling", "program": "dft"}, "notes": ["HSE06's band edges were sought on its k-mesh, at points where the ground state's bands lie at or near their edges, and where its own levels pointed to a narrower gap. So a place that symmetry doesn't fix is usually taken from those bands, and is only rough.", "The change that spin–orbit coupling makes to the gap is from HSE06 made self-consistent with it.", "Coordinates of k are in the reciprocal axes of the conventional cell."], "structure": {"cell": {"a": 8.953, "b": 5.999, "c": 7.74, "beta": 92.52}, "sites": [["Ba", "2a", 0, 0, 0], ["Sn", "2c", 0, 0, 0.5], ["Nb", "4i", 0.3717, 0, 0.7093], ["O", "4i", 0.2243, 0, 0.5373], ["O", "4i", 0.2998, 0, 0.9209], ["O", "8j", -0.0141, 0.2365, 0.6925]], "relaxed_in": "r²SCAN", "starting_structure": "a calculated one from the Open Quantum Materials Database"}, "values": {"band_gap_eV": 5.81, "gap_type": "indirect", "valence_top_at": "zone-boundary point k = (1, 0, 0)", "conduction_bottom_at": "near k = (0.07, 0.53, 0.24)", "least_direct_gap_eV": 6.03, "least_direct_gap_at": "zone-boundary point k = (0.5, 0.5, 0)", "band_gap_with_spin_orbit_eV": 5.81, "least_direct_gap_with_spin_orbit_eV": 6.03}, "ground_state": {"method": "r²SCAN", "program": "dft", "energy_above_hull_meV_per_atom": 124, "band_gap_eV": 4.73, "band_gap_with_spin_orbit_eV": 4.73, "magnetic_order": "none"}, "notes_on_the_results": {"on_the_method": {"known_error": "In our tests on 35 oxides of early transition metals to which it gave over 4 eV, HSE06's gap was always wider than the measured one, mostly an edge of absorption, by 1.0 eV on average."}}, "run_times": {"this_property": ["HSE06 single point with band energies, 2 runs (12 atoms): 10 s (18 k-points, bands at 3 k-points) and 17 s (30 k-points, bands at 7 k-points) on 16 vCPUs (AMD EPYC).", "HSE06+SOC single point with band energies (12 atoms, 18 k-points, bands at 3 k-points): 56 s on 16 vCPUs (AMD EPYC).", "Together these used 22 vCPU-minutes."]}}